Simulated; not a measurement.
{"molecule": "TeOCl", "what": "The cross section and rate for the ionisation of chlorooxotellurium by electrons, with its polarisability, in the gas", "formula": "ClOTe", "about": "Each species is calculated as one molecule in vacuum, in its lowest form found. Molecules are chosen to fill series, and some have never been made.", "series": ["The ions of MOCl, in the gas", "The ions of Te(O)X, in the gas", "The ions of TeOₙCl, in the gas", "The ions of TeOClₙ, in the gas"], "method": {"structure": "The lowest form found of the neutral, a doublet, from starts that the learned potential OrbMol-v2 proposed. It was relaxed in ωB97X-D3(BJ), in PySCF.", "cross_section": "The binary-encounter-Bethe (BEB) model of Kim and Rudd (Phys. Rev. A 50, 3954), a formula with no fitted constant, on the binding and kinetic energies of Hartree–Fock orbitals from PySCF 2.15.1. Those are in def2-TZVP. The level with the largest share (82%) of the orbital that ωB97X-D3(BJ)'s ion lacks is moved to ωB97M-V's vertical ionisation energy, as is any that lies above that, and the others keep Hartree–Fock's energies, which are often too deep. The rates depend strongly on those levels, so they're rougher than the peak. It's the total over all the ions that a collision gives, but leaves out excitation followed by autoionisation. Orbitals of like energies are listed together. Atoms beyond Ne have that basis uncontracted, and SBKJC core potentials, after Huo and Kim (Chem. Phys. Lett. 319, 576). Ionisation from those cores is left out.", "on_G₀W₀'s_levels": "The same sum, on ωB97X-D3(BJ)'s orbitals in that basis, with their binding energies from PySCF's G₀W₀ (density-fitted, by analytic continuation), and with no level moved. Each estimates a band of the photoelectron spectrum, without spin–orbit coupling, though beyond about 20 eV a real band often breaks up into satellites. Levels that DFT puts deeper than 40 eV only keep DFT's energies, and are marked so. A level's make-up is Löwdin's, in the free atoms' orbitals. Each spin has levels of its own, which only roughly stand for the ion's multiplets.", "dipole_and_polarisability": "ωB97M-V without its VV10 term, in PySCF, with all electrons in x2c-TZVPPall and diffuse functions. The polarisability is the electronic part alone, from the dipole in small static fields."}, "checks_against_measurements": ["On 13 measured peak cross sections of main-group molecules (etchants, CO2 and halides of Si, Ga, Ge and Sn), BEB on Hartree–Fock's levels is off by a mean of 1.54 Å² (20.6%), and it misses the limits that were set beforehand (20% in values, 50% in their differences, and 85% of those with the right sign). Its mean signed error is -9.8%, and its largest is 3.71 Å². Its differences between related molecules are 38% off, and 10 of the 11 that are clearly not zero have the right sign. On those 13, BEB on G₀W₀'s levels is off by 22.7%, and misses the limits too. On 7 more (alcohols, oxides of nitrogen and C2H2), which are too few to judge, the two are off by 12.5% and 20.6%, or 16.1% and 19.5% with a rough value for SiMe4.", "The rates, and the cross sections away from the peak, aren't checked.", "On 240 measured photoelectron bands up to 20 eV, of 50 small closed-shell molecules with no metal (matched in order), G₀W₀ is off by a mean of 0.24 eV (1.6%) and at most 1.0 eV, which passes the limit of 3% that was set beforehand. On 58 measured first bands of closed shells, many with heavy atoms, G₀W₀ is off by a mean of 0.15 eV (1.3%) and at most 0.5 eV, which passes the limit of 3% that was set beforehand. Radicals' aren't checked.", "On 16 measured polarisabilities (of hydrides, halides, three metallocenes and OsO4), ωB97M-V is off by a mean of 0.31 Å³ (3.6%), which passes the limit of 6% that was set beforehand, as do its trends. It had no case like this one, so this counts as unchecked."], "vertical_ionisation_energy_eV": {"ωB97M-V": 9.3, "PBE0-D3(BJ)": 9.3, "r²SCAN-D4": 9.18, "B2GP-PLYP-D3(BJ)": 8.96, "CCSD(T)": 9.0}, "Hartree–Fock_orbitals_[binding_eV,kinetic_eV,electrons]": [[9.5, 19.6, 1, "moved to the ionisation energy"], [10.1, 22.4, 1], [12.3, 32.1, 1], [12.7, 27.2, 1], [12.9, 33.4, 1], [13.2, 29.6, 1], [13.5, 21.6, 2], [14.7, 40.6, 1], [15.6, 37.8, 1], [15.7, 49.7, 1], [16.2, 44.9, 1], [17.7, 61.3, 1], [21.3, 26.7, 1], [22.3, 24.8, 1], [30.0, 15.1, 2], [34.2, 65.1, 1], [37.4, 75.1, 1], [560.8, 794.7, 2]], "BEB_cross_section_Å²": {"10 eV": 0.0714, "12 eV": 0.431, "15 eV": 1.38, "20 eV": 3.37, "30 eV": 6.04, "50 eV": 8.15, "70 eV": 8.54, "100 eV": 8.23, "200 eV": 6.43, "500 eV": 3.73, "1000 eV": 2.25}, "its_peak": {"eV": 71, "Å²": 8.54}, "BEB_rate_coefficient_for_Maxwellian_electrons_m³_per_s": {"kT = 2 eV": {"value": 2.4e-16, "with_the_methods'_highest_and_lowest_ionisation_energies": [2.4e-16, 2.7e-16]}, "kT = 3 eV": {"value": 1.9e-15, "with_the_methods'_highest_and_lowest_ionisation_energies": [1.9e-15, 2.1e-15]}, "kT = 5 eV": {"value": 1.2e-14, "with_the_methods'_highest_and_lowest_ionisation_energies": [1.2e-14, 1.3e-14]}, "kT = 10 eV": {"value": 6.1e-14, "with_the_methods'_highest_and_lowest_ionisation_energies": [6.1e-14, 6.3e-14]}}, "on_G₀W₀'s_levels": {"G₀W₀_levels_[binding_eV,kinetic_eV,electrons,make-up]": [[9.2, 29.4, 1, "63% Te 5p, 23% O 2p"], [10.9, 49.3, 1, "68% O 2p, 21% Cl 3p"], [11.1, 37.5, 1, "51% O 2p, 30% Cl 3p"], [11.3, 50.3, 1, "68% O 2p, 22% Cl 3p"], [11.9, 32.9, 2, "68% Cl 3p, 23% O 2p"], [12.3, 35.3, 1, "69% Cl 3p, 30% O 2p"], [12.7, 22.6, 1, "66% Cl 3p, 23% Te 5p"], [13.4, 35.6, 3, "41% O 2p, 27% Te 5p"], [14.2, 30.0, 2, "44% Cl 3p, 25% O 2p"], [19.2, 25.8, 1, "56% Te 5s"], [20.0, 24.7, 1, "58% Te 5s"], [25.6, 17.4, 2, "82% Cl 3s"], [28.7, 62.9, 1, "69% O 2s"], [29.6, 66.1, 1, "72% O 2s"], [523.1, 794.0, 2, "100% O 1s", "DFT's"]], "BEB_cross_section_Å²": {"10 eV": 0.0718, "12 eV": 0.368, "15 eV": 1.64, "20 eV": 3.91, "30 eV": 6.9, "50 eV": 9.24, "70 eV": 9.64, "100 eV": 9.28, "200 eV": 7.24, "500 eV": 4.19, "1000 eV": 2.52}, "its_peak": {"eV": 70, "Å²": 9.64}, "BEB_rate_coefficient_for_Maxwellian_electrons_m³_per_s": {"kT = 2 eV": 2.6e-16, "kT = 3 eV": 2.1e-15, "kT = 5 eV": 1.4e-14, "kT = 10 eV": 7e-14}, "agreement": "Its first level, at 9.16 eV, is 2% below ωB97M-V's vertical ionisation energy. Its peak is 13% above that on Hartree–Fock's levels, and its rate at kT = 3 eV is 12% above theirs."}, "in_ωB97M-V": {"dipole_moment_D": 3.33, "mean_polarisability_Å³": 8.32}, "atoms_in_ωB97X-D3(BJ)_Å": "Te 0.000 0.000 0.000; O -1.298 -0.712 -1.003; Cl -0.953 1.949 0.837", "run_times": ["ωB97X-D3(BJ) relaxations of a neutral species, with its vibrations, and its single points in four functionals and with spin–orbit coupling, and its ions at that structure, its Hartree–Fock orbitals and its dipole in small fields, in PySCF (3 atoms): 257 s on 4 vCPUs (AMD EPYC).", "ωB97X-D3(BJ) single points of a neutral and its cation, with the neutral's Hartree–Fock orbitals and G0W0 levels, in PySCF (3 atoms): 31 s on 4 vCPUs (AMD EPYC)."]}